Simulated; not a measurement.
{"material": "ErSi on AlGaN₂(000-1)", "family": "contacts to nitride semiconductors", "design": {"semiconductor": "AlGaN2", "face": "(000-1)", "contact": "ErSi"}, "name": "ErSi on AlGaN₂(000-1)", "semiconductor": "AlGaN2", "semiconductor_face": "(000-1)", "contact": "ErSi", "contact_structure": "CrB type", "contact_space_group": "Cmcm", "spin": "none, so any magnetic order is left out", "terminating_element": null, "segregated_element": null, "method": "Periodic cells of alternating semiconductor and contact, each with two interfaces and its own orientation of the contact, which takes the strain. The learned potential PET-MAD chose each cell's endings and arrangement. Our DFT code then relaxed all but the semiconductor's middle in r²SCAN (PAW, 480 eV). That build's own runs of the bulk crystals set its energies and levels against tables of the crystals' lattices, energies of formation and HSE06 band edges. A barrier joins r²SCAN's Fermi level to the bulk's HSE06 band edges through the electrostatic potential in that middle, with spin–orbit coupling in the valence edge. It is the named face's, and the interface energy is the mean of that face's and the opposite one's. The interface energy is against the bulk semiconductor and the strained contact, whose strain energy is the learned potential's, at the chemical potentials given, which are in the middle of any range that is left free, and against the pure element for any added atoms. That with no reservoir has each cell at the potentials that favour it least, of those that the two crystals allow with the difference between the two mixed elements held as given. A relaxation has settled once its forces are under 0.12 eV/Å and the next step promises under 0.03 eV, or once they are under 0.35 eV/Å and two steps have gained under 0.03 eV.", "check_against_measurements": {"summary": "This method failed its comparison with measurements on such contacts. Against published electron barriers of 13 contacts on GaN and AlN, it was 1.16 eV off (root mean square), though studies of n-type and p-type layers differ by more than that among themselves. Within one study, the difference between two contacts was 1.00 eV off, which is worse than the 0.42 eV of predicting none. AlGaN₂, BN, most compounds and interface energies are unchecked. That comparison came before the search was made to favour stoichiometric faces, and a rerun of most of its cases was still worse than predicting none. The calculated gaps of GaN and AlN are 3.15 and 5.61 eV, against a measured 3.43 (Liu et al., MRS Proceedings) and 6.02 (Physical Review B 82, 075208, 2010). So these values are this method's, and aren't known to be a real contact's.", "properties": {}}, "notes": ["across this face the ordered alloy is a stack of pure planes, and each face is tried with only three of its four endings, so which parent compound's layer the contact meets, and a surplus of up to a plane, needn't be a preference", "on this polar face the barrier is rough, as the potential's slope in the semiconductor's middle is followed in a straight line to the face", "the 4f electrons of Er are held in the core, as for a trivalent atom", "every interface is clean and at 0 K; the search lets the outer 3 to 4 Å of each crystal mix, which for a reactive metal can take up most or all of the contact, as that may be only 11 Å thick", "the search is short and can miss the lowest arrangement, and the barriers have no image lowering or band bending", "the k-mesh is shifted to leave out the zone's centre, so states at a band's very edge aren't sampled; a negative barrier means that the Fermi level lies in the band, and its size is rough", "VASP supplied the band edges' small steps from the k-mesh to the true extrema, and the spin–orbit shift", "the learned potential was given Y in place of Er", "the two mixed elements' chemical potentials differ as the energies of formation of AlN and GaN do, or as nearly as the contact allows", "in choosing the cells, any more or less N than a stoichiometric face has was priced at whichever end of the semiconductor's range of chemical potentials favours it least", "AlGaN₂ is an ordered crystal, which stands for the alloy with equal parts", "the search could add or remove outer atoms, so the element that meets the contact needn't be the one that usually ends this face"], "caution": "Some of these results are doubtful; see the notes after them.", "electron_barrier_eV": 1.98, "hole_barrier_eV": 2.2, "hse06_band_gap_eV": 4.18, "interface_energy_J_per_m2": 0.66, "interface_energy_with_no_reservoir_J_per_m2": 1.53, "values_are": "means over the cells", "cells_without_a_result": 0, "barrier_standard_error_eV": 0.14, "barrier_standard_error_is": "from the 0.27 eV by which such a contact's cells usually scatter", "chemical_potentials_against_the_elements_eV": {"Al": -2.6, "Ga": -0.65, "N": -0.65, "Er": -0.88, "Si": -0.88}, "cells": [{"contact_face": "(001)", "contact_strains_percent": [1.7, -4.0], "area_angstrom2": 42.8, "formula": "Al20Er15Ga20N46Si12", "electron_barrier_eV": 1.82, "hole_barrier_eV": 2.36, "interface_energy_J_per_m2": 0.15, "rough_electron_barrier_at_the_opposite_face_eV": null, "k_mesh": [6, 4, 1], "largest_force_eV_per_angstrom": 0.103, "relaxation_settled": true, "thickest_mixed_layer_angstrom": 1.3, "contact_atoms": 27, "contact_atoms_over_3.6_angstrom_from_the_semiconductors": 13, "structure_from_the_learned_potential": {"lattice_angstrom": [[4.718, 2.724, 0.0], [-6.291, 5.448, 0.0], [-3.033, 2.242, 35.964]], "species": ["Er", "Si", "Si", "Er", "Er", "N", "N", "Si", "Si", "Er", "N", "N", "N", "Er", "Ga", "N", "Ga", "N", "Ga", "N", "N", "Ga", "N", "Ga", "Al", "Al", "Al", "Al", "Al", "N", "N", "N", "N", "N", "Ga", "Ga", "Ga", "Ga", "Ga", "N", "N", "N", "N", "N", "Al", "Al", "Al", "Al", "Al", "N", "N", "N", "N", "N", "Ga", "Ga", "Ga", "Ga", "Ga", "N", "N", "N", "N", "N", "Al", "Al", "Al", "Al", "Al", "N", "N", "N", "N", "N", "Ga", "Ga", "Ga", "Ga", "Ga", "N", "N", "N", "N", "N", "Al", "Al", "Al", "Al", "Al", "N", "N", "N", "N", "N", "Er", "Er", "N", "Si", "Er", "Er", "Si", "Si", "Si", "Er", "Er", "Er", "Er", "Si", "Si", "Si", "Si", "Er", "Er"], "cartesian_positions_angstrom": [[-2.57, 3.065, -13.743], [0.302, 3.352, -13.634], [-2.782, 6.078, -13.426], [0.479, 0.329, -13.476], [-0.221, 5.404, -11.577], [-2.718, 2.708, -11.452], [4.009, 3.578, -11.32], [-1.067, 2.516, -11.187], [-1.071, 8.024, -10.618], [1.899, 2.755, -11.204], [-0.19, 3.521, -10.139], [-1.513, 6.541, -9.891], [-4.664, 6.332, -9.834], [-3.02, 4.974, -10.515], [-0.051, 3.633, -8.126], [1.521, 2.749, -7.339], [-1.543, 6.36, -7.949], [-0.008, 5.396, -7.316], [1.606, 0.919, -7.93], [-3.124, 5.463, -7.272], [-1.556, 2.755, -7.275], [3.158, 3.636, -7.471], [-1.527, 8.166, -7.253], [-3.167, 3.605, -8.017], [-3.132, 5.449, -5.38], [-1.573, 2.773, -5.356], [0.005, 5.433, -5.405], [0.038, -0.027, -5.336], [1.526, 2.714, -5.372], [-4.711, 6.361, -4.818], [-3.156, 3.634, -4.825], [-1.559, 6.343, -4.817], [3.14, 3.63, -4.893], [-0.001, 3.635, -4.808], [-4.718, 6.356, -2.846], [-3.145, 3.632, -2.846], [-1.573, 6.356, -2.846], [3.145, 3.632, -2.846], [0.0, 3.632, -2.846], [-3.145, 5.448, -2.178], [-1.573, 2.724, -2.178], [0.0, 5.448, -2.178], [0.0, 0.0, -2.178], [1.573, 2.724, -2.178], [-3.145, 5.448, -0.286], [-1.573, 2.724, -0.286], [0.0, 5.448, -0.286], [0.0, 0.0, -0.286], [1.573, 2.724, -0.286], [-4.718, 6.356, 0.286], [-3.145, 3.632, 0.286], [-1.573, 6.356, 0.286], [3.145, 3.632, 0.286], [0.0, 3.632, 0.286], [-4.718, 6.356, 2.252], [-3.145, 3.632, 2.252], [-1.573, 6.356, 2.252], [3.145, 3.632, 2.252], [0.0, 3.632, 2.252], [-3.145, 5.448, 2.919], [-1.573, 2.724, 2.919], [0.0, 5.448, 2.919], [0.0, 0.0, 2.919], [1.573, 2.724, 2.919], [-3.144, 5.449, 4.813], [-1.57, 2.722, 4.809], [0.001, 5.452, 4.808], [0.002, -0.001, 4.803], [1.572, 2.725, 4.813], [-4.723, 6.354, 5.393], [-3.143, 3.631, 5.39], [-1.571, 6.36, 5.396], [3.151, 3.625, 5.388], [-0.004, 3.639, 5.388], [3.158, 3.612, 7.341], [-1.566, 6.373, 7.351], [-0.019, 3.649, 7.343], [-3.131, 3.629, 7.341], [1.559, 0.906, 7.346], [1.557, 2.734, 7.979], [-3.142, 5.458, 7.997], [-1.569, 2.694, 8.006], [0.003, 5.474, 8.032], [-1.566, 8.167, 8.08], [1.477, 2.78, 9.832], [-3.177, 5.435, 9.852], [0.1, 5.501, 9.908], [-1.569, 2.63, 9.889], [-6.266, 5.458, 9.99], [-0.06, 3.674, 10.482], [-3.044, 3.657, 10.5], [1.592, 0.966, 10.522], [3.098, 3.532, 10.571], [-1.62, 6.339, 10.668], [-1.47, 4.534, 12.109], [2.729, 1.914, 12.22], [-3.381, 4.751, 13.474], [0.371, 2.853, 14.364], [-5.367, 5.236, 14.506], [-2.652, 2.745, 14.589], [-2.539, 5.76, 14.686], [-3.574, 4.535, 16.657], [-0.455, 1.791, 16.404], [-0.587, 4.85, 16.597], [2.477, 2.211, 16.487], [-5.625, 5.362, 18.487], [-2.427, 2.577, 18.474], [-2.618, 5.738, 18.513], [0.511, 2.966, 18.48], [-3.603, 4.446, 20.403], [-0.478, 1.805, 20.495], [-0.62, 4.826, 20.44], [2.485, 2.188, 20.44]]}, "structure_relaxed_in_r2scan": {"lattice_angstrom": [[4.718, 2.724, 0.0], [-6.291, 5.448, 0.0], [-3.057, 2.251, 35.649]], "species": ["Er", "Si", "Si", "Er", "Er", "N", "N", "Si", "Si", "Er", "N", "N", "N", "Er", "Ga", "N", "Ga", "N", "Ga", "N", "N", "Ga", "N", "Ga", "Al", "Al", "Al", "Al", "Al", "N", "N", "N", "N", "N", "Ga", "Ga", "Ga", "Ga", "Ga", "N", "N", "N", "N", "N", "Al", "Al", "Al", "Al", "Al", "N", "N", "N", "N", "N", "Ga", "Ga", "Ga", "Ga", "Ga", "N", "N", "N", "N", "N", "Al", "Al", "Al", "Al", "Al", "N", "N", "N", "N", "N", "Ga", "Ga", "Ga", "Ga", "Ga", "N", "N", "N", "N", "N", "Al", "Al", "Al", "Al", "Al", "N", "N", "N", "N", "N", "Er", "Er", "N", "Si", "Er", "Er", "Si", "Si", "Si", "Er", "Er", "Er", "Er", "Si", "Si", "Si", "Si", "Er", "Er"], "cartesian_positions_angstrom": [[-2.579, 3.046, -13.695], [0.29, 3.333, -13.468], [-2.819, 6.087, -13.351], [0.502, 0.281, -13.401], [-0.101, 5.422, -11.437], [-2.629, 2.768, -11.456], [4.022, 3.558, -11.194], [-0.973, 2.525, -11.219], [-1.006, 7.99, -10.597], [1.961, 2.738, -11.163], [-0.113, 3.529, -10.121], [-1.496, 6.523, -9.857], [-4.597, 6.335, -9.832], [-2.955, 5.026, -10.53], [-0.056, 3.633, -8.124], [1.525, 2.747, -7.328], [-1.557, 6.342, -7.932], [-0.014, 5.389, -7.295], [1.622, 0.91, -7.934], [-3.131, 5.478, -7.233], [-1.563, 2.744, -7.289], [3.156, 3.636, -7.541], [-1.532, 8.171, -7.258], [-3.203, 3.601, -8.12], [-3.134, 5.449, -5.379], [-1.578, 2.768, -5.382], [0.007, 5.435, -5.413], [0.028, -0.021, -5.349], [1.53, 2.717, -5.382], [-4.717, 6.363, -4.803], [-3.153, 3.633, -4.808], [-1.556, 6.35, -4.799], [3.137, 3.632, -4.859], [-0.004, 3.632, -4.799], [-4.718, 6.356, -2.846], [-3.145, 3.632, -2.846], [-1.573, 6.356, -2.846], [3.145, 3.632, -2.846], [0.0, 3.632, -2.846], [-3.145, 5.448, -2.178], [-1.573, 2.724, -2.178], [0.0, 5.448, -2.178], [0.0, 0.0, -2.178], [1.573, 2.724, -2.178], [-3.145, 5.448, -0.286], [-1.573, 2.724, -0.286], [0.0, 5.448, -0.286], [0.0, 0.0, -0.286], [1.573, 2.724, -0.286], [-4.718, 6.356, 0.286], [-3.145, 3.632, 0.286], [-1.573, 6.356, 0.286], [3.145, 3.632, 0.286], [0.0, 3.632, 0.286], [-4.718, 6.356, 2.252], [-3.145, 3.632, 2.252], [-1.573, 6.356, 2.252], [3.145, 3.632, 2.252], [0.0, 3.632, 2.252], [-3.145, 5.448, 2.919], [-1.573, 2.724, 2.919], [0.0, 5.448, 2.919], [0.0, 0.0, 2.919], [1.573, 2.724, 2.919], [-3.145, 5.446, 4.82], [-1.57, 2.719, 4.817], [0.001, 5.448, 4.815], [0.001, -0.003, 4.81], [1.571, 2.723, 4.82], [-4.723, 6.352, 5.384], [-3.142, 3.628, 5.382], [-1.571, 6.358, 5.386], [3.151, 3.622, 5.381], [-0.004, 3.636, 5.384], [3.159, 3.604, 7.348], [-1.564, 6.369, 7.351], [-0.018, 3.643, 7.354], [-3.129, 3.62, 7.347], [1.558, 0.903, 7.352], [1.559, 2.729, 7.969], [-3.14, 5.451, 7.973], [-1.567, 2.686, 7.994], [0.003, 5.469, 8.015], [-1.564, 8.159, 8.063], [1.483, 2.774, 9.848], [-3.177, 5.427, 9.844], [0.093, 5.496, 9.911], [-1.566, 2.62, 9.902], [-6.267, 5.454, 9.998], [-0.06, 3.673, 10.457], [-3.046, 3.647, 10.476], [1.595, 0.955, 10.492], [3.103, 3.524, 10.556], [-1.623, 6.332, 10.64], [-1.478, 4.547, 12.092], [2.752, 1.856, 12.202], [-3.37, 4.871, 13.348], [0.342, 2.882, 14.236], [-5.339, 5.295, 14.434], [-2.677, 2.812, 14.518], [-2.494, 5.866, 14.58], [-3.586, 4.558, 16.533], [-0.452, 1.834, 16.297], [-0.594, 4.919, 16.457], [2.48, 2.249, 16.385], [-5.605, 5.416, 18.333], [-2.43, 2.635, 18.313], [-2.583, 5.823, 18.365], [0.541, 3.072, 18.309], [-3.628, 4.432, 20.253], [-0.517, 1.791, 20.295], [-0.669, 4.819, 20.291], [2.44, 2.181, 20.27]]}}, {"contact_face": "(001)", "contact_strains_percent": [4.8, -0.6], "area_angstrom2": 68.5, "formula": "Al32Er21Ga32N71Si16", "electron_barrier_eV": 2.13, "hole_barrier_eV": 2.06, "interface_energy_J_per_m2": 0.89, "rough_electron_barrier_at_the_opposite_face_eV": null, "depth_of_the_deepest_atom_whose_bonding_differs_from_the_bulks_angstrom": 5.3, "k_mesh": [4, 4, 1], "largest_force_eV_per_angstrom": 0.235, "relaxation_settled": true, "thickest_mixed_layer_angstrom": 1.6, "contact_atoms": 37, "contact_atoms_over_3.6_angstrom_from_the_semiconductors": 15, "structure_from_the_learned_potential": {"lattice_angstrom": [[6.291, 5.448, 0.0], [-6.291, 5.448, 0.0], [-1.24, -3.31, 34.351]], "species": ["Si", "Si", "Er", "Si", "Er", "Er", "N", "N", "Si", "Er", "Er", "N", "Er", "N", "N", "Ga", "Ga", "Ga", "N", "N", "N", "N", "N", "Ga", "N", "N", "Ga", "N", "Ga", "Ga", "Ga", "Al", "Al", "Al", "Al", "Al", "Al", "Al", "Al", "N", "N", "N", "N", "N", "N", "N", "N", "Ga", "Ga", "Ga", "Ga", "Ga", "Ga", "Ga", "Ga", "N", "N", "N", "N", "N", "N", "N", "N", "Al", "Al", "Al", "Al", "Al", "Al", "Al", "Al", "N", "N", "N", "N", "N", "N", "N", "N", "Ga", "Ga", "Ga", "Ga", "Ga", "Ga", "Ga", "Ga", "N", "N", "N", "N", "N", "N", "N", "N", "Al", "Al", "Al", "Al", "Al", "Al", "Al", "Al", "N", "N", "N", "N", "N", "N", "N", "N", "Ga", "Ga", "Ga", "Ga", "Ga", "Ga", "Ga", "Ga", "N", "N", "N", "N", "N", "N", "N", "N", "Al", "Al", "Al", "Al", "Al", "Al", "Al", "Al", "N", "N", "N", "N", "N", "N", "N", "N", "Er", "Er", "Er", "N", "N", "Si", "Er", "Si", "Si", "Er", "Er", "Er", "Er", "Er", "Si", "Si", "Si", "Er", "Er", "Er", "Si", "Si", "Si", "Er", "Er", "Er", "Si", "Si", "Si"], "cartesian_positions_angstrom": [[0.23, 7.45, -12.546], [2.331, 1.978, -12.489], [2.28, 5.114, -12.242], [-1.875, 1.758, -12.348], [-2.051, 5.184, -12.187], [0.356, 10.516, -12.062], [0.134, 4.489, -11.567], [-4.407, 6.435, -11.092], [0.13, 5.898, -10.582], [-1.769, 8.215, -10.557], [2.274, 8.175, -10.32], [0.204, 9.217, -10.081], [0.262, 2.587, -10.466], [-1.402, 6.122, -9.904], [1.605, 6.173, -9.828], [0.029, 9.122, -8.14], [-1.538, 6.32, -7.991], [1.562, 6.246, -7.905], [-1.546, 8.172, -7.418], [1.638, 8.166, -7.389], [1.481, 2.732, -7.333], [-1.629, 2.676, -9.016], [-0.038, 10.921, -7.35], [-4.674, 6.322, -7.591], [-3.089, 5.389, -7.29], [3.182, 5.448, -7.287], [3.058, 3.695, -8.28], [-0.027, 5.377, -7.24], [-2.849, 3.464, -7.523], [4.678, 6.508, -7.807], [-0.316, 3.484, -7.49], [-3.11, 5.45, -5.339], [-1.574, 8.181, -5.484], [-1.575, 2.714, -5.288], [-0.001, 5.469, -5.345], [1.552, 8.164, -5.42], [-0.024, -0.026, -5.384], [1.591, 2.747, -5.373], [3.148, 5.43, -5.391], [-4.721, 6.351, -4.888], [3.155, 3.622, -4.844], [-3.171, 3.633, -4.817], [-1.57, 6.379, -4.826], [-0.006, 9.07, -4.862], [4.719, 6.335, -4.815], [0.018, 3.639, -4.802], [1.58, 6.362, -4.838], [-4.718, 6.356, -2.846], [3.145, 3.632, -2.846], [-3.145, 3.632, -2.846], [-1.573, 6.356, -2.846], [0.0, 9.08, -2.846], [4.718, 6.356, -2.846], [0.0, 3.632, -2.846], [1.573, 6.356, -2.846], [-3.145, 5.448, -2.178], [-1.573, 8.172, -2.178], [-1.573, 2.724, -2.178], [0.0, 5.448, -2.178], [1.573, 8.172, -2.178], [0.0, 0.0, -2.178], [1.573, 2.724, -2.178], [3.145, 5.448, -2.178], [-3.145, 5.448, -0.286], [-1.573, 8.172, -0.286], [-1.573, 2.724, -0.286], [0.0, 5.448, -0.286], [1.573, 8.172, -0.286], [0.0, 0.0, -0.286], [1.573, 2.724, -0.286], [3.145, 5.448, -0.286], [-4.718, 6.356, 0.286], [3.145, 3.632, 0.286], [-3.145, 3.632, 0.286], [-1.573, 6.356, 0.286], [0.0, 9.08, 0.286], [4.718, 6.356, 0.286], [0.0, 3.632, 0.286], [1.573, 6.356, 0.286], [-4.718, 6.356, 2.252], [3.145, 3.632, 2.252], [-3.145, 3.632, 2.252], [-1.573, 6.356, 2.252], [0.0, 9.08, 2.252], [4.718, 6.356, 2.252], [0.0, 3.632, 2.252], [1.573, 6.356, 2.252], [-3.145, 5.448, 2.919], [-1.573, 8.172, 2.919], [-1.573, 2.724, 2.919], [0.0, 5.448, 2.919], [1.573, 8.172, 2.919], [0.0, 0.0, 2.919], [1.573, 2.724, 2.919], [3.145, 5.448, 2.919], [-3.144, 5.441, 4.817], [-1.57, 8.181, 4.807], [-1.568, 2.721, 4.811], [0.007, 5.444, 4.815], [1.57, 8.169, 4.811], [-0.004, -0.004, 4.815], [1.572, 2.733, 4.807], [3.146, 5.456, 4.819], [-4.725, 6.364, 5.356], [3.146, 3.638, 5.393], [-3.145, 3.612, 5.387], [-1.565, 6.364, 5.357], [0.002, 9.076, 5.409], [4.719, 6.359, 5.401], [-0.001, 3.628, 5.409], [1.572, 6.359, 5.401], [-4.732, 6.38, 7.29], [-1.56, 6.38, 7.291], [3.146, 3.642, 7.35], [-3.145, 3.566, 7.347], [4.725, 6.378, 7.365], [1.566, 6.377, 7.365], [0.005, 9.07, 7.386], [-0.005, 3.622, 7.386], [-3.146, 5.433, 7.833], [-0.014, 5.46, 7.991], [0.013, 0.012, 7.99], [3.145, 5.463, 8.015], [1.593, 2.72, 8.04], [-1.593, 8.169, 8.041], [1.566, 8.17, 8.102], [-1.566, 2.722, 8.102], [-3.144, 5.404, 9.635], [-0.085, 5.474, 9.854], [-6.205, 5.474, 9.853], [3.146, 5.526, 9.872], [1.618, 2.669, 9.939], [-1.616, 8.117, 9.941], [1.543, 8.194, 10.068], [-1.541, 2.746, 10.069], [-1.672, 6.29, 10.476], [-4.618, 6.29, 10.475], [0.088, 3.667, 10.531], [-0.088, 9.117, 10.532], [-3.146, 3.694, 10.542], [1.53, 6.316, 10.575], [4.76, 6.317, 10.574], [3.145, 3.742, 10.659], [1.38, 4.649, 12.146], [4.918, 4.654, 12.149], [-3.151, 5.385, 12.229], [-3.154, 7.382, 13.482], [3.134, 5.161, 13.792], [-0.978, 4.089, 14.198], [3.149, 7.391, 14.073], [0.989, 9.544, 14.207], [3.164, 3.487, 14.345], [-0.985, 7.156, 14.324], [0.987, 1.708, 14.335], [5.144, 4.859, 16.065], [-3.146, 4.906, 16.175], [1.161, 4.862, 16.054], [-1.082, 2.598, 16.143], [-3.15, 7.923, 16.435], [1.086, 8.036, 16.138], [-0.983, 7.214, 18.107], [3.142, 7.247, 18.076], [0.991, 1.76, 18.139], [-1.017, 4.173, 18.094], [3.157, 4.155, 18.14], [1.013, 9.614, 18.12], [5.18, 4.97, 20.119], [-3.148, 4.914, 20.033], [1.118, 4.908, 20.087], [-1.075, 2.628, 19.961], [-3.112, 7.973, 20.049], [1.041, 8.012, 19.987]]}, "structure_relaxed_in_r2scan": {"lattice_angstrom": [[6.291, 5.448, 0.0], [-6.291, 5.448, 0.0], [-1.247, -3.304, 33.842]], "species": ["Si", "Si", "Er", "Si", "Er", "Er", "N", "N", "Si", "Er", "Er", "N", "Er", "N", "N", "Ga", "Ga", "Ga", "N", "N", "N", "N", "N", "Ga", "N", "N", "Ga", "N", "Ga", "Ga", "Ga", "Al", "Al", "Al", "Al", "Al", "Al", "Al", "Al", "N", "N", "N", "N", "N", "N", "N", "N", "Ga", "Ga", "Ga", "Ga", "Ga", "Ga", "Ga", "Ga", "N", "N", "N", "N", "N", "N", "N", "N", "Al", "Al", "Al", "Al", "Al", "Al", "Al", "Al", "N", "N", "N", "N", "N", "N", "N", "N", "Ga", "Ga", "Ga", "Ga", "Ga", "Ga", "Ga", "Ga", "N", "N", "N", "N", "N", "N", "N", "N", "Al", "Al", "Al", "Al", "Al", "Al", "Al", "Al", "N", "N", "N", "N", "N", "N", "N", "N", "Ga", "Ga", "Ga", "Ga", "Ga", "Ga", "Ga", "Ga", "N", "N", "N", "N", "N", "N", "N", "N", "Al", "Al", "Al", "Al", "Al", "Al", "Al", "Al", "N", "N", "N", "N", "N", "N", "N", "N", "Er", "Er", "Er", "N", "N", "Si", "Er", "Si", "Si", "Er", "Er", "Er", "Er", "Er", "Si", "Si", "Si", "Er", "Er", "Er", "Si", "Si", "Si", "Er", "Er", "Er", "Si", "Si", "Si"], "cartesian_positions_angstrom": [[0.238, 7.543, -12.329], [2.288, 1.812, -11.813], [2.429, 4.988, -11.913], [-1.928, 1.759, -12.09], [-1.953, 5.074, -12.141], [0.299, 10.523, -11.71], [0.22, 4.492, -11.607], [-4.807, 6.513, -10.242], [0.174, 5.901, -10.583], [-1.657, 8.11, -10.329], [2.278, 8.094, -10.256], [0.28, 9.127, -9.912], [-0.022, 2.727, -10.321], [-1.365, 5.952, -9.845], [1.655, 6.06, -9.768], [0.078, 9.083, -8.026], [-1.547, 6.229, -7.958], [1.558, 6.201, -7.878], [-1.536, 8.11, -7.411], [1.657, 8.098, -7.299], [1.457, 2.657, -7.364], [-1.774, 2.591, -8.873], [0.004, 10.944, -7.401], [-4.677, 6.309, -8.274], [-3.175, 5.385, -7.332], [3.181, 5.414, -7.246], [3.02, 3.668, -8.236], [-0.02, 5.342, -7.189], [-2.888, 3.478, -7.496], [4.665, 6.258, -8.057], [-0.321, 3.44, -7.389], [-3.169, 5.476, -5.406], [-1.574, 8.169, -5.489], [-1.568, 2.743, -5.225], [-0.003, 5.461, -5.318], [1.549, 8.153, -5.385], [0.009, 0.017, -5.461], [1.601, 2.695, -5.428], [3.16, 5.424, -5.377], [-4.728, 6.353, -4.828], [3.154, 3.61, -4.838], [-3.175, 3.648, -4.803], [-1.589, 6.362, -4.824], [-0.011, 9.091, -4.864], [4.727, 6.356, -4.82], [0.04, 3.633, -4.774], [1.583, 6.351, -4.803], [-4.718, 6.356, -2.846], [3.145, 3.632, -2.846], [-3.145, 3.632, -2.846], [-1.573, 6.356, -2.846], [0.0, 9.08, -2.846], [4.718, 6.356, -2.846], [0.0, 3.632, -2.846], [1.573, 6.356, -2.846], [-3.145, 5.448, -2.178], [-1.573, 8.172, -2.178], [-1.573, 2.724, -2.178], [0.0, 5.448, -2.178], [1.573, 8.172, -2.178], [0.0, 0.0, -2.178], [1.573, 2.724, -2.178], [3.145, 5.448, -2.178], [-3.145, 5.448, -0.286], [-1.573, 8.172, -0.286], [-1.573, 2.724, -0.286], [0.0, 5.448, -0.286], [1.573, 8.172, -0.286], [0.0, 0.0, -0.286], [1.573, 2.724, -0.286], [3.145, 5.448, -0.286], [-4.718, 6.356, 0.286], [3.145, 3.632, 0.286], [-3.145, 3.632, 0.286], [-1.573, 6.356, 0.286], [0.0, 9.08, 0.286], [4.718, 6.356, 0.286], [0.0, 3.632, 0.286], [1.573, 6.356, 0.286], [-4.718, 6.356, 2.252], [3.145, 3.632, 2.252], [-3.145, 3.632, 2.252], [-1.573, 6.356, 2.252], [0.0, 9.08, 2.252], [4.718, 6.356, 2.252], [0.0, 3.632, 2.252], [1.573, 6.356, 2.252], [-3.145, 5.448, 2.919], [-1.573, 8.172, 2.919], [-1.573, 2.724, 2.919], [0.0, 5.448, 2.919], [1.573, 8.172, 2.919], [0.0, 0.0, 2.919], [1.573, 2.724, 2.919], [3.145, 5.448, 2.919], [-3.146, 5.438, 4.826], [-1.57, 8.18, 4.815], [-1.569, 2.72, 4.82], [0.005, 5.444, 4.822], [1.569, 8.168, 4.819], [-0.005, -0.004, 4.822], [1.569, 2.732, 4.815], [3.145, 5.455, 4.826], [-4.725, 6.363, 5.347], [3.145, 3.637, 5.381], [-3.145, 3.609, 5.378], [-1.567, 6.363, 5.347], [0.002, 9.077, 5.4], [4.719, 6.358, 5.392], [-0.002, 3.629, 5.4], [1.572, 6.358, 5.391], [-4.732, 6.376, 7.295], [-1.561, 6.376, 7.294], [3.145, 3.645, 7.349], [-3.146, 3.558, 7.355], [4.727, 6.378, 7.37], [1.563, 6.379, 7.369], [0.006, 9.069, 7.394], [-0.006, 3.62, 7.395], [-3.146, 5.427, 7.812], [-0.013, 5.459, 7.975], [0.012, 0.01, 7.979], [3.145, 5.465, 7.997], [1.596, 2.719, 8.017], [-1.595, 8.168, 8.015], [1.565, 8.167, 8.094], [-1.566, 2.719, 8.094], [-3.151, 5.387, 9.623], [-0.086, 5.473, 9.857], [-6.204, 5.473, 9.863], [3.143, 5.534, 9.87], [1.616, 2.668, 9.932], [-1.616, 8.114, 9.928], [1.54, 8.19, 10.096], [-1.539, 2.741, 10.097], [-1.681, 6.29, 10.44], [-4.611, 6.292, 10.447], [0.094, 3.666, 10.501], [-0.094, 9.111, 10.505], [-3.145, 3.698, 10.532], [1.525, 6.31, 10.571], [4.763, 6.308, 10.573], [3.146, 3.746, 10.623], [1.387, 4.638, 12.118], [4.882, 4.627, 12.109], [-3.117, 5.477, 12.202], [-3.142, 7.492, 13.341], [3.152, 5.185, 13.671], [-0.979, 4.104, 14.067], [3.149, 7.39, 14.017], [0.967, 9.542, 14.097], [3.138, 3.546, 14.29], [-1.027, 7.164, 14.312], [1.035, 1.728, 14.295], [5.194, 4.859, 15.984], [-3.17, 4.872, 16.119], [1.124, 4.861, 15.97], [-1.081, 2.595, 16.036], [-3.12, 7.944, 16.356], [1.082, 8.016, 16.047], [-0.96, 7.254, 17.987], [3.137, 7.297, 17.999], [1.002, 1.799, 18.012], [-1.022, 4.228, 17.944], [3.202, 4.258, 18.012], [0.981, 9.668, 18.053], [5.25, 4.982, 20.082], [-3.185, 4.879, 19.886], [1.121, 4.878, 19.888], [-1.038, 2.647, 19.753], [-3.079, 7.936, 19.854], [1.016, 7.949, 19.932]]}}, {"contact_face": "(010)", "contact_strains_percent": [-1.4, -5.0], "area_angstrom2": 60.0, "formula": "Al28Er28Ga28N60Si24", "electron_barrier_eV": 2.1, "hole_barrier_eV": 2.09, "interface_energy_J_per_m2": 0.62, "rough_electron_barrier_at_the_opposite_face_eV": null, "depth_of_the_deepest_atom_whose_bonding_differs_from_the_bulks_angstrom": 5.3, "k_mesh": [4, 4, 1], "largest_force_eV_per_angstrom": 0.052, "relaxation_settled": true, "thickest_mixed_layer_angstrom": 0.3, "contact_atoms": 52, "contact_atoms_over_3.6_angstrom_from_the_semiconductors": 35, "structure_from_the_learned_potential": {"lattice_angstrom": [[6.291, 5.448, 0.0], [-7.864, 2.724, 0.0], [-1.34, -2.636, 39.161]], "species": ["Si", "Si", "Si", "Si", "Er", "Er", "Er", "Er", "N", "N", "Er", "Er", "N", "N", "Er", "Er", "Ga", "Ga", "Ga", "N", "N", "N", "N", "N", "N", "N", "Ga", "Ga", "Ga", "Ga", "Al", "Al", "Al", "Al", "Al", "Al", "Al", "N", "N", "N", "N", "N", "N", "N", "Ga", "Ga", "Ga", "Ga", "Ga", "Ga", "Ga", "N", "N", "N", "N", "N", "N", "N", "Al", "Al", "Al", "Al", "Al", "Al", "Al", "N", "N", "N", "N", "N", "N", "N", "Ga", "Ga", "Ga", "Ga", "Ga", "Ga", "Ga", "N", "N", "N", "N", "N", "N", "N", "Al", "Al", "Al", "Al", "Al", "Al", "Al", "N", "N", "N", "N", "N", "N", "N", "Ga", "Ga", "Ga", "Ga", "Ga", "Ga", "Ga", "N", "N", "N", "N", "N", "N", "N", "Al", "Al", "Al", "Al", "Al", "Al", "Al", "N", "N", "N", "N", "N", "N", "N", "Er", "Er", "Er", "Er", "Si", "Si", "Si", "Si", "Si", "Si", "Si", "Si", "Er", "Er", "Er", "Er", "Er", "Er", "Er", "Er", "Si", "Si", "Si", "Si", "Si", "Si", "Si", "Si", "Er", "Er", "Er", "Er", "Er", "Er", "Er", "Er", "Si", "Si", "Si", "Si"], "cartesian_positions_angstrom": [[-2.449, 2.309, -13.331], [-1.294, 5.76, -13.271], [2.667, 4.364, -13.223], [-6.366, 3.686, -13.15], [-3.808, 4.69, -12.602], [1.286, 6.716, -12.492], [0.073, 3.382, -12.465], [5.214, 5.414, -12.423], [-3.557, 4.325, -10.093], [-0.579, 3.801, -10.349], [-2.395, 2.32, -10.448], [2.655, 4.528, -10.245], [4.733, 5.559, -10.043], [1.6, 6.682, -10.102], [-1.69, 5.666, -10.357], [-5.682, 3.535, -10.154], [-0.093, 3.609, -8.495], [1.492, 6.477, -8.126], [-1.597, 0.679, -8.129], [1.673, 2.759, -8.929], [-1.634, 2.674, -7.597], [0.021, 5.368, -7.427], [3.022, 5.422, -7.368], [-4.81, 2.841, -7.366], [6.296, 5.583, -7.216], [-3.209, 5.524, -7.234], [-3.253, 3.798, -8.044], [2.813, 3.48, -7.421], [-6.36, 4.109, -7.352], [-1.552, 6.433, -7.44], [-4.711, 2.715, -5.409], [-3.159, 5.424, -5.318], [-1.574, 2.718, -5.536], [0.056, 5.389, -5.435], [-0.026, 0.047, -5.295], [1.582, 2.72, -5.252], [3.131, 5.49, -5.412], [-6.282, 3.598, -4.775], [3.168, 3.675, -4.793], [-3.132, 3.608, -4.87], [-1.547, 6.346, -4.926], [-1.601, 0.941, -4.853], [-0.026, 3.61, -4.854], [1.562, 6.357, -4.859], [-6.291, 3.632, -2.846], [3.145, 3.632, -2.846], [-3.145, 3.632, -2.846], [-1.573, 6.356, -2.846], [-1.573, 0.908, -2.846], [0.0, 3.632, -2.846], [1.573, 6.356, -2.846], [-4.718, 2.724, -2.178], [-3.145, 5.448, -2.178], [-1.573, 2.724, -2.178], [0.0, 5.448, -2.178], [0.0, 0.0, -2.178], [1.573, 2.724, -2.178], [3.145, 5.448, -2.178], [-4.718, 2.724, -0.286], [-3.145, 5.448, -0.286], [-1.573, 2.724, -0.286], [0.0, 5.448, -0.286], [0.0, 0.0, -0.286], [1.573, 2.724, -0.286], [3.145, 5.448, -0.286], [-6.291, 3.632, 0.286], [3.145, 3.632, 0.286], [-3.145, 3.632, 0.286], [-1.573, 6.356, 0.286], [-1.573, 0.908, 0.286], [0.0, 3.632, 0.286], [1.573, 6.356, 0.286], [-6.291, 3.632, 2.252], [3.145, 3.632, 2.252], [-3.145, 3.632, 2.252], [-1.573, 6.356, 2.252], [-1.573, 0.908, 2.252], [0.0, 3.632, 2.252], [1.573, 6.356, 2.252], [-4.718, 2.724, 2.919], [-3.145, 5.448, 2.919], [-1.573, 2.724, 2.919], [0.0, 5.448, 2.919], [0.0, 0.0, 2.919], [1.573, 2.724, 2.919], [3.145, 5.448, 2.919], [-4.72, 2.724, 4.814], [-3.146, 5.452, 4.812], [-1.572, 2.72, 4.81], [-0.002, 5.446, 4.812], [0.002, 0.006, 4.808], [1.576, 2.727, 4.81], [3.149, 5.445, 4.811], [-6.294, 3.64, 5.395], [3.145, 3.633, 5.405], [-3.143, 3.632, 5.378], [-1.574, 6.364, 5.383], [-1.572, 0.904, 5.4], [0.0, 3.625, 5.388], [1.575, 6.348, 5.379], [1.574, 6.336, 7.328], [-3.145, 3.633, 7.327], [0.003, 3.612, 7.342], [-1.581, 6.382, 7.336], [-1.563, 0.895, 7.362], [-6.298, 3.659, 7.357], [3.148, 3.639, 7.372], [-4.726, 2.711, 7.953], [-0.023, 5.436, 7.965], [-3.133, 5.444, 8.007], [-1.58, 2.715, 8.013], [3.15, 5.46, 8.052], [0.015, 0.013, 8.062], [1.578, 2.748, 8.068], [-4.748, 2.658, 9.805], [-0.09, 5.411, 9.816], [-1.643, 2.72, 9.88], [-3.106, 5.411, 9.886], [3.122, 5.489, 9.944], [-7.774, 2.761, 9.975], [1.615, 2.784, 9.985], [1.477, 6.313, 10.465], [-3.22, 3.588, 10.483], [-1.578, 6.378, 10.572], [-6.189, 3.688, 10.558], [3.251, 3.661, 10.57], [-0.051, 3.63, 10.57], [-1.522, 0.911, 10.638], [4.61, 4.468, 12.328], [-4.607, 3.878, 12.378], [-0.57, 2.37, 12.522], [0.544, 5.816, 12.535], [-3.191, 1.401, 13.657], [-2.013, 4.784, 13.67], [1.946, 3.446, 13.685], [-7.087, 2.747, 13.698], [-2.605, 3.096, 15.19], [-1.423, 6.494, 15.19], [2.499, 5.159, 15.192], [1.321, 1.746, 15.201], [-3.978, 5.489, 15.873], [-1.228, 0.712, 15.884], [-5.156, 2.085, 15.889], [-0.049, 4.118, 15.9], [-1.426, 6.501, 18.208], [2.507, 5.14, 18.206], [1.328, 1.735, 18.21], [-2.605, 3.096, 18.204], [-1.228, 0.712, 18.954], [-5.162, 2.074, 18.954], [-0.051, 4.117, 18.957], [-3.981, 5.48, 18.953], [4.472, 4.457, 20.529], [0.539, 5.82, 20.528], [-0.64, 2.415, 20.531], [-4.571, 3.777, 20.527], [-3.195, 1.393, 21.286], [-7.127, 2.755, 21.298], [-2.016, 4.799, 21.3], [1.917, 3.436, 21.293], [4.475, 4.456, 23.574], [0.535, 5.813, 23.557], [-0.641, 2.414, 23.57], [-4.57, 3.781, 23.562], [-3.199, 1.401, 24.289], [-7.127, 2.743, 24.357], [-2.014, 4.819, 24.354], [1.911, 3.415, 24.309]]}, "structure_relaxed_in_r2scan": {"lattice_angstrom": [[6.291, 5.448, 0.0], [-7.864, 2.724, 0.0], [-1.212, -2.641, 38.8]], "species": ["Si", "Si", "Si", "Si", "Er", "Er", "Er", "Er", "N", "N", "Er", "Er", "N", "N", "Er", "Er", "Ga", "Ga", "Ga", "N", "N", "N", "N", "N", "N", "N", "Ga", "Ga", "Ga", "Ga", "Al", "Al", "Al", "Al", "Al", "Al", "Al", "N", "N", "N", "N", "N", "N", "N", "Ga", "Ga", "Ga", "Ga", "Ga", "Ga", "Ga", "N", "N", "N", "N", "N", "N", "N", "Al", "Al", "Al", "Al", "Al", "Al", "Al", "N", "N", "N", "N", "N", "N", "N", "Ga", "Ga", "Ga", "Ga", "Ga", "Ga", "Ga", "N", "N", "N", "N", "N", "N", "N", "Al", "Al", "Al", "Al", "Al", "Al", "Al", "N", "N", "N", "N", "N", "N", "N", "Ga", "Ga", "Ga", "Ga", "Ga", "Ga", "Ga", "N", "N", "N", "N", "N", "N", "N", "Al", "Al", "Al", "Al", "Al", "Al", "Al", "N", "N", "N", "N", "N", "N", "N", "Er", "Er", "Er", "Er", "Si", "Si", "Si", "Si", "Si", "Si", "Si", "Si", "Er", "Er", "Er", "Er", "Er", "Er", "Er", "Er", "Si", "Si", "Si", "Si", "Si", "Si", "Si", "Si", "Er", "Er", "Er", "Er", "Er", "Er", "Er", "Er", "Si", "Si", "Si", "Si"], "cartesian_positions_angstrom": [[-2.576, 2.319, -13.236], [-1.405, 5.758, -13.254], [2.554, 4.362, -13.136], [-6.496, 3.67, -13.051], [-3.945, 4.68, -12.598], [1.167, 6.702, -12.44], [-0.043, 3.397, -12.42], [5.088, 5.408, -12.371], [-3.658, 4.222, -10.01], [-0.647, 3.809, -10.341], [-2.471, 2.302, -10.414], [2.572, 4.566, -10.235], [4.61, 5.571, -10.065], [1.617, 6.691, -10.09], [-1.942, 5.6, -10.446], [-5.706, 3.438, -10.054], [-0.136, 3.688, -8.494], [1.468, 6.462, -8.103], [-1.582, 0.662, -8.14], [1.655, 2.768, -8.877], [-1.657, 2.671, -7.592], [0.068, 5.337, -7.329], [3.033, 5.422, -7.354], [-4.825, 2.856, -7.356], [6.311, 5.616, -7.195], [-3.16, 5.561, -7.235], [-3.253, 3.827, -8.025], [2.903, 3.485, -7.482], [-6.378, 4.14, -7.341], [-1.416, 6.521, -7.989], [-4.711, 2.723, -5.415], [-3.107, 5.454, -5.366], [-1.574, 2.709, -5.551], [0.022, 5.41, -5.45], [-0.026, 0.003, -5.331], [1.587, 2.724, -5.213], [3.125, 5.489, -5.418], [-6.282, 3.601, -4.758], [3.172, 3.669, -4.786], [-3.129, 3.622, -4.861], [-1.542, 6.351, -4.816], [-1.597, 0.929, -4.837], [-0.022, 3.606, -4.834], [1.562, 6.364, -4.835], [-6.291, 3.632, -2.846], [3.145, 3.632, -2.846], [-3.145, 3.632, -2.846], [-1.573, 6.356, -2.846], [-1.573, 0.908, -2.846], [0.0, 3.632, -2.846], [1.573, 6.356, -2.846], [-4.718, 2.724, -2.178], [-3.145, 5.448, -2.178], [-1.573, 2.724, -2.178], [0.0, 5.448, -2.178], [0.0, 0.0, -2.178], [1.573, 2.724, -2.178], [3.145, 5.448, -2.178], [-4.718, 2.724, -0.286], [-3.145, 5.448, -0.286], [-1.573, 2.724, -0.286], [0.0, 5.448, -0.286], [0.0, 0.0, -0.286], [1.573, 2.724, -0.286], [3.145, 5.448, -0.286], [-6.291, 3.632, 0.286], [3.145, 3.632, 0.286], [-3.145, 3.632, 0.286], [-1.573, 6.356, 0.286], [-1.573, 0.908, 0.286], [0.0, 3.632, 0.286], [1.573, 6.356, 0.286], [-6.291, 3.632, 2.252], [3.145, 3.632, 2.252], [-3.145, 3.632, 2.252], [-1.573, 6.356, 2.252], [-1.573, 0.908, 2.252], [0.0, 3.632, 2.252], [1.573, 6.356, 2.252], [-4.718, 2.724, 2.919], [-3.145, 5.448, 2.919], [-1.573, 2.724, 2.919], [0.0, 5.448, 2.919], [0.0, 0.0, 2.919], [1.573, 2.724, 2.919], [3.145, 5.448, 2.919], [-4.721, 2.724, 4.823], [-3.146, 5.452, 4.82], [-1.573, 2.719, 4.818], [-0.003, 5.444, 4.819], [0.001, 0.006, 4.817], [1.575, 2.727, 4.818], [3.148, 5.445, 4.818], [-6.294, 3.64, 5.387], [3.145, 3.634, 5.396], [-3.143, 3.632, 5.372], [-1.573, 6.365, 5.376], [-1.573, 0.904, 5.393], [-0.001, 3.625, 5.381], [1.574, 6.348, 5.373], [1.572, 6.332, 7.336], [-3.147, 3.63, 7.334], [0.001, 3.61, 7.349], [-1.58, 6.382, 7.342], [-1.564, 0.895, 7.369], [-6.296, 3.66, 7.363], [3.15, 3.641, 7.378], [-4.728, 2.707, 7.936], [-0.024, 5.432, 7.955], [-3.133, 5.443, 7.988], [-1.581, 2.714, 8.001], [3.15, 5.46, 8.04], [0.016, 0.014, 8.043], [1.579, 2.75, 8.05], [-4.75, 2.656, 9.805], [-0.092, 5.409, 9.822], [-1.649, 2.72, 9.884], [-3.108, 5.412, 9.886], [3.121, 5.484, 9.954], [-7.773, 2.76, 9.975], [1.618, 2.78, 9.987], [1.474, 6.309, 10.45], [-3.228, 3.59, 10.452], [-1.579, 6.379, 10.541], [-6.187, 3.687, 10.525], [3.256, 3.656, 10.55], [-0.053, 3.621, 10.55], [-1.516, 0.909, 10.62], [4.616, 4.474, 12.31], [-4.59, 3.883, 12.36], [-0.547, 2.377, 12.489], [0.567, 5.834, 12.521], [-3.176, 1.402, 13.608], [-2.002, 4.785, 13.612], [1.963, 3.458, 13.627], [-7.069, 2.751, 13.637], [-2.593, 3.105, 15.173], [-1.409, 6.502, 15.157], [2.514, 5.167, 15.18], [1.341, 1.753, 15.167], [-3.962, 5.495, 15.778], [-1.213, 0.72, 15.783], [-5.143, 2.091, 15.793], [-0.037, 4.126, 15.795], [-1.419, 6.503, 18.1], [2.514, 5.142, 18.1], [1.335, 1.736, 18.102], [-2.599, 3.096, 18.097], [-1.22, 0.715, 18.769], [-5.154, 2.076, 18.773], [-0.042, 4.121, 18.769], [-3.973, 5.484, 18.766], [4.481, 4.459, 20.38], [0.547, 5.823, 20.38], [-0.629, 2.417, 20.375], [-4.565, 3.779, 20.375], [-3.184, 1.397, 21.044], [-7.121, 2.756, 21.08], [-2.008, 4.802, 21.068], [1.925, 3.439, 21.063], [4.479, 4.454, 23.364], [0.54, 5.803, 23.344], [-0.633, 2.413, 23.345], [-4.56, 3.784, 23.333], [-3.194, 1.387, 23.967], [-7.115, 2.738, 24.044], [-2.006, 4.816, 24.016], [1.919, 3.411, 24.009]]}}, {"contact_face": "(111)", "contact_strains_percent": [1.6, -3.5], "area_angstrom2": 60.0, "formula": "Al28Er20Ga28N59Si19", "electron_barrier_eV": 1.89, "hole_barrier_eV": 2.29, "interface_energy_J_per_m2": 1.0, "rough_electron_barrier_at_the_opposite_face_eV": null, "k_mesh": [6, 2, 1], "largest_force_eV_per_angstrom": 0.05, "relaxation_settled": true, "thickest_mixed_layer_angstrom": 0.0, "contact_atoms": 39, "contact_atoms_over_3.6_angstrom_from_the_semiconductors": 24, "structure_from_the_learned_potential": {"lattice_angstrom": [[4.718, 2.724, 0.0], [-7.864, 8.172, 0.0], [1.365, -0.14, 35.05]], "species": ["Er", "Er", "Si", "Si", "Si", "Si", "Er", "Er", "Si", "Si", "Er", "Er", "N", "N", "N", "N", "Ga", "Ga", "Ga", "Ga", "N", "Ga", "N", "N", "N", "N", "N", "Ga", "Ga", "Al", "Al", "Al", "Al", "Al", "Al", "Al", "N", "N", "N", "N", "N", "N", "N", "Ga", "Ga", "Ga", "Ga", "Ga", "Ga", "Ga", "N", "N", "N", "N", "N", "N", "N", "Al", "Al", "Al", "Al", "Al", "Al", "Al", "N", "N", "N", "N", "N", "N", "N", "Ga", "Ga", "Ga", "Ga", "Ga", "Ga", "Ga", "N", "N", "N", "N", "N", "N", "N", "Al", "Al", "Al", "Al", "Al", "Al", "Al", "N", "N", "N", "N", "N", "N", "N", "Ga", "Ga", "Ga", "Ga", "Ga", "Ga", "Ga", "N", "N", "N", "N", "N", "N", "N", "Al", "Al", "Al", "Al", "Al", "Al", "Al", "N", "N", "N", "N", "N", "N", "N", "Si", "Er", "Er", "Er", "Er", "Si", "Si", "Si", "Si", "Er", "Er", "Er", "Er", "Si", "Si", "Si", "Si", "Er", "Er", "Er", "Er", "Si", "Si", "Si", "Si", "Er", "Er"], "cartesian_positions_angstrom": [[1.452, 2.213, -13.649], [-4.87, 4.943, -13.577], [-6.293, 7.489, -13.418], [0.028, 4.787, -13.405], [-2.329, 8.715, -11.638], [-0.656, 3.278, -11.685], [-2.243, 5.708, -11.374], [-0.535, 0.398, -11.346], [1.537, 2.431, -10.678], [-5.009, 5.189, -10.453], [-5.063, 7.99, -10.829], [1.136, 5.339, -10.714], [1.156, 0.983, -9.834], [2.474, 3.65, -9.868], [-0.88, 6.415, -9.811], [-4.77, 8.156, -7.406], [-1.472, 6.352, -7.98], [3.041, 3.647, -8.013], [1.463, 0.92, -7.955], [-4.677, 6.306, -8.076], [-3.09, 5.514, -7.301], [-3.145, 9.067, -7.739], [-1.582, 2.704, -7.267], [0.094, 5.493, -7.254], [4.627, 2.724, -7.308], [-1.543, 8.18, -7.308], [1.576, 2.682, -7.208], [0.004, 3.649, -7.49], [-3.033, 3.748, -8.155], [-4.739, 8.145, -5.407], [-3.123, 5.466, -5.402], [-1.553, 8.169, -5.379], [-1.605, 2.714, -5.352], [0.028, 5.495, -5.346], [-0.028, 0.004, -5.376], [1.593, 2.696, -5.319], [-6.299, 9.048, -4.83], [-4.711, 6.356, -4.839], [-3.161, 9.067, -4.876], [-3.132, 3.66, -4.804], [-1.561, 6.368, -4.82], [3.141, 3.63, -4.8], [0.0, 3.635, -4.854], [-6.291, 9.08, -2.846], [-4.718, 6.356, -2.846], [-3.145, 9.08, -2.846], [-3.145, 3.632, -2.846], [-1.573, 6.356, -2.846], [3.145, 3.632, -2.846], [0.0, 3.632, -2.846], [-4.718, 8.172, -2.178], [-3.145, 5.448, -2.178], [-1.573, 8.172, -2.178], [-1.573, 2.724, -2.178], [0.0, 5.448, -2.178], [0.0, 0.0, -2.178], [1.573, 2.724, -2.178], [-4.718, 8.172, -0.286], [-3.145, 5.448, -0.286], [-1.573, 8.172, -0.286], [-1.573, 2.724, -0.286], [0.0, 5.448, -0.286], [0.0, 0.0, -0.286], [1.573, 2.724, -0.286], [-6.291, 9.08, 0.286], [-4.718, 6.356, 0.286], [-3.145, 9.08, 0.286], [-3.145, 3.632, 0.286], [-1.573, 6.356, 0.286], [3.145, 3.632, 0.286], [0.0, 3.632, 0.286], [-6.291, 9.08, 2.252], [-4.718, 6.356, 2.252], [-3.145, 9.08, 2.252], [-3.145, 3.632, 2.252], [-1.573, 6.356, 2.252], [3.145, 3.632, 2.252], [0.0, 3.632, 2.252], [-4.718, 8.172, 2.919], [-3.145, 5.448, 2.919], [-1.573, 8.172, 2.919], [-1.573, 2.724, 2.919], [0.0, 5.448, 2.919], [0.0, 0.0, 2.919], [1.573, 2.724, 2.919], [-4.721, 8.178, 4.806], [-3.142, 5.443, 4.806], [-1.576, 8.17, 4.805], [-1.57, 2.723, 4.812], [0.003, 5.449, 4.811], [0.002, 0.006, 4.807], [1.576, 2.723, 4.816], [-6.293, 9.078, 5.413], [-4.72, 6.36, 5.364], [-3.15, 9.09, 5.386], [-3.141, 3.628, 5.395], [-1.574, 6.354, 5.384], [3.15, 3.629, 5.407], [0.003, 3.628, 5.389], [-4.72, 6.355, 7.299], [-3.152, 9.105, 7.332], [0.005, 3.635, 7.343], [3.162, 3.634, 7.366], [-3.152, 3.624, 7.36], [-6.29, 9.079, 7.378], [-1.579, 6.346, 7.342], [-1.584, 8.194, 7.962], [-3.174, 5.455, 7.991], [-4.698, 8.157, 8.011], [-0.007, 5.438, 8.01], [1.583, 2.732, 8.033], [-1.561, 2.722, 8.035], [-7.859, 8.17, 8.1], [-1.601, 8.111, 9.814], [-4.68, 8.088, 9.869], [-3.17, 5.499, 9.876], [1.548, 2.733, 9.903], [-0.046, 5.464, 9.912], [-1.561, 2.804, 9.914], [-7.773, 8.172, 10.004], [-1.61, 6.372, 10.403], [-3.165, 3.661, 10.429], [-6.184, 9.097, 10.508], [3.159, 3.652, 10.565], [0.021, 3.645, 10.561], [-4.808, 6.312, 10.601], [-3.14, 9.048, 10.66], [3.008, 4.063, 12.341], [-4.867, 9.454, 12.381], [-3.282, 4.075, 12.577], [-1.521, 8.9, 12.564], [0.133, 3.538, 12.902], [-1.316, 6.011, 13.388], [0.306, 0.53, 13.404], [-3.542, 9.869, 15.064], [-1.903, 4.487, 15.162], [-3.369, 7.017, 15.232], [2.913, 4.311, 15.261], [0.056, 6.58, 15.937], [1.599, 1.12, 15.901], [0.194, 3.687, 16.085], [-1.405, 9.13, 16.014], [-0.564, 2.198, 17.866], [-2.141, 7.654, 17.844], [-3.557, 10.206, 18.034], [-1.983, 4.764, 18.078], [1.419, 4.322, 18.68], [-4.878, 7.042, 18.65], [1.571, 1.434, 18.842], [-0.002, 6.889, 18.869], [-7.041, 8.13, 20.64], [-0.762, 5.399, 20.657], [-2.187, 7.956, 20.8], [-0.596, 2.521, 20.824]]}, "structure_relaxed_in_r2scan": {"lattice_angstrom": [[4.718, 2.724, 0.0], [-7.864, 8.172, 0.0], [1.296, -0.211, 34.754]], "species": ["Er", "Er", "Si", "Si", "Si", "Si", "Er", "Er", "Si", "Si", "Er", "Er", "N", "N", "N", "N", "Ga", "Ga", "Ga", "Ga", "N", "Ga", "N", "N", "N", "N", "N", "Ga", "Ga", "Al", "Al", "Al", "Al", "Al", "Al", "Al", "N", "N", "N", "N", "N", "N", "N", "Ga", "Ga", "Ga", "Ga", "Ga", "Ga", "Ga", "N", "N", "N", "N", "N", "N", "N", "Al", "Al", "Al", "Al", "Al", "Al", "Al", "N", "N", "N", "N", "N", "N", "N", "Ga", "Ga", "Ga", "Ga", "Ga", "Ga", "Ga", "N", "N", "N", "N", "N", "N", "N", "Al", "Al", "Al", "Al", "Al", "Al", "Al", "N", "N", "N", "N", "N", "N", "N", "Ga", "Ga", "Ga", "Ga", "Ga", "Ga", "Ga", "N", "N", "N", "N", "N", "N", "N", "Al", "Al", "Al", "Al", "Al", "Al", "Al", "N", "N", "N", "N", "N", "N", "N", "Si", "Er", "Er", "Er", "Er", "Si", "Si", "Si", "Si", "Er", "Er", "Er", "Er", "Si", "Si", "Si", "Si", "Er", "Er", "Er", "Er", "Si", "Si", "Si", "Si", "Er", "Er"], "cartesian_positions_angstrom": [[1.567, 2.218, -13.53], [-4.762, 4.947, -13.483], [-6.134, 7.517, -13.326], [0.153, 4.793, -13.33], [-2.192, 8.742, -11.571], [-0.568, 3.289, -11.616], [-2.138, 5.711, -11.322], [-0.468, 0.396, -11.221], [1.601, 2.47, -10.662], [-4.894, 5.222, -10.406], [-4.951, 8.06, -10.708], [1.225, 5.364, -10.678], [1.229, 1.01, -9.817], [2.521, 3.689, -9.823], [-0.784, 6.419, -9.803], [-4.774, 8.16, -7.348], [-1.469, 6.386, -7.975], [3.066, 3.634, -7.966], [1.47, 0.896, -7.912], [-4.692, 6.336, -8.017], [-3.08, 5.523, -7.285], [-3.18, 9.056, -8.123], [-1.57, 2.709, -7.244], [0.09, 5.489, -7.242], [4.627, 2.691, -7.306], [-1.576, 8.198, -7.319], [1.563, 2.688, -7.2], [0.007, 3.654, -7.543], [-3.031, 3.758, -8.108], [-4.723, 8.156, -5.425], [-3.127, 5.473, -5.4], [-1.578, 8.188, -5.419], [-1.596, 2.714, -5.349], [0.022, 5.494, -5.349], [-0.026, -0.028, -5.408], [1.583, 2.694, -5.322], [-6.304, 9.049, -4.814], [-4.716, 6.354, -4.821], [-3.161, 9.066, -4.821], [-3.131, 3.658, -4.791], [-1.56, 6.377, -4.806], [3.141, 3.626, -4.791], [-0.0, 3.641, -4.816], [-6.291, 9.08, -2.846], [-4.718, 6.356, -2.846], [-3.145, 9.08, -2.846], [-3.145, 3.632, -2.846], [-1.573, 6.356, -2.846], [3.145, 3.632, -2.846], [0.0, 3.632, -2.846], [-4.718, 8.172, -2.178], [-3.145, 5.448, -2.178], [-1.573, 8.172, -2.178], [-1.573, 2.724, -2.178], [0.0, 5.448, -2.178], [0.0, 0.0, -2.178], [1.573, 2.724, -2.178], [-4.718, 8.172, -0.286], [-3.145, 5.448, -0.286], [-1.573, 8.172, -0.286], [-1.573, 2.724, -0.286], [0.0, 5.448, -0.286], [0.0, 0.0, -0.286], [1.573, 2.724, -0.286], [-6.291, 9.08, 0.286], [-4.718, 6.356, 0.286], [-3.145, 9.08, 0.286], [-3.145, 3.632, 0.286], [-1.573, 6.356, 0.286], [3.145, 3.632, 0.286], [0.0, 3.632, 0.286], [-6.291, 9.08, 2.252], [-4.718, 6.356, 2.252], [-3.145, 9.08, 2.252], [-3.145, 3.632, 2.252], [-1.573, 6.356, 2.252], [3.145, 3.632, 2.252], [0.0, 3.632, 2.252], [-4.718, 8.172, 2.919], [-3.145, 5.448, 2.919], [-1.573, 8.172, 2.919], [-1.573, 2.724, 2.919], [0.0, 5.448, 2.919], [0.0, 0.0, 2.919], [1.573, 2.724, 2.919], [-4.723, 8.177, 4.809], [-3.141, 5.445, 4.81], [-1.577, 8.171, 4.811], [-1.573, 2.724, 4.816], [0.0, 5.449, 4.816], [0.002, 0.007, 4.811], [1.577, 2.724, 4.821], [-6.293, 9.079, 5.407], [-4.719, 6.36, 5.356], [-3.153, 9.091, 5.377], [-3.144, 3.63, 5.385], [-1.574, 6.357, 5.382], [3.153, 3.631, 5.401], [0.003, 3.628, 5.378], [-4.718, 6.356, 7.3], [-3.154, 9.108, 7.33], [0.007, 3.635, 7.338], [3.164, 3.636, 7.371], [-3.152, 3.627, 7.358], [-6.287, 9.078, 7.382], [-1.582, 6.346, 7.356], [-1.585, 8.199, 7.94], [-3.178, 5.452, 7.983], [-4.694, 8.158, 8.001], [-0.004, 5.436, 7.991], [1.583, 2.732, 8.012], [-1.56, 2.728, 8.011], [-7.856, 8.17, 8.086], [-1.597, 8.115, 9.8], [-4.68, 8.089, 9.876], [-3.18, 5.494, 9.891], [1.554, 2.732, 9.895], [-0.05, 5.46, 9.909], [-1.563, 2.798, 9.902], [-7.773, 8.175, 10.009], [-1.612, 6.377, 10.344], [-3.167, 3.653, 10.415], [-6.177, 9.102, 10.482], [3.164, 3.654, 10.51], [0.021, 3.638, 10.538], [-4.816, 6.315, 10.581], [-3.139, 9.048, 10.651], [2.964, 4.065, 12.288], [-4.884, 9.458, 12.373], [-3.272, 3.981, 12.57], [-1.52, 8.892, 12.508], [0.096, 3.53, 12.855], [-1.367, 6.002, 13.294], [0.284, 0.495, 13.325], [-3.561, 9.841, 15.003], [-1.946, 4.468, 15.083], [-3.366, 6.992, 15.191], [2.895, 4.304, 15.163], [0.034, 6.548, 15.816], [1.597, 1.087, 15.803], [0.228, 3.665, 15.944], [-1.376, 9.104, 15.888], [-0.572, 2.164, 17.728], [-2.148, 7.619, 17.736], [-3.535, 10.17, 17.922], [-1.959, 4.728, 17.95], [1.419, 4.278, 18.513], [-4.879, 7.017, 18.481], [1.587, 1.391, 18.69], [0.036, 6.855, 18.703], [-7.009, 8.071, 20.49], [-0.752, 5.34, 20.483], [-2.122, 7.908, 20.658], [-0.56, 2.466, 20.641]]}}], "notes_on_the_results": {"why_null": "Values of rough_electron_barrier_at_the_opposite_face_eV that aren't known to be sound are left out.", "notes": ["in cells 1 and 2 one or more of the contact's atoms have at least four N neighbours, as in their nitride, which the mixed layer's thickness can miss; the barrier is that of this reacted interface", "in cells 1 and 2 the two interfaces together hold much more N than the semiconductor's formula gives, as the search could add and remove atoms; a real contact with less N to draw on could have another barrier", "in 1 of its 4 cells the two crystals have mixed, so the interface isn't abrupt: the barrier there is that of the mixed layer found, and not of the contact's own crystal and face, and the interface energy includes the heat of that reaction, as far as this thin cell and short search let it go", "the search could add or remove atoms at the chemical potentials given, as if from a reservoir, and the interface energy includes what that gained; had the two crystals been their only source, with pure elements left over or the alloy's proportions shifted, the same cells would give 1.53 J/m², or less if those elements reacted in turn", "the bulk lattices, and any relaxation that isn't's, with its printed forces, are from older builds, which hold a lanthanide's 4f shell in the core by other PAW files: pslibrary's, with an added f projector"]}, "run_times": ["structure search with the learned potential PET-MAD, 6 runs (113 to 172 atoms): 562 to 817 s each on 16 vCPUs (AMD EPYC, Intel Xeon).", "r²SCAN relaxation in our DFT code, 4 runs (113 to 172 atoms): 180 to 449 s each on 16 vCPUs (Intel Xeon).", "r²SCAN single point of a contact's cell in our DFT code, 4 runs (113 to 172 atoms): 51 to 129 s each on 16 vCPUs (AMD EPYC, Intel Xeon).", "r²SCAN single point of the bulk semiconductor in our DFT code (4 atoms): 4 s on 16 vCPUs (AMD EPYC).", "r²SCAN single points of the bulk references in our DFT code, 2 runs (4 atoms): 5 to 8 s each on 8 vCPUs (AMD EPYC, Intel Xeon).", "r²SCAN single points of the bulk references in our DFT code, 5 runs (1 to 4 atoms): 4 to 7 s each on 16 vCPUs (AMD EPYC, Intel Xeon)."]}